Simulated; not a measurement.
{"formula": "Y2CoC4", "space_group": "Ibam", "property": "orbital make-up of the electronic states", "method": {"name": "r²SCAN, with Löwdin's projections of the states", "program": "our DFT code", "known_error": "In our tests on 61 crystals, our DFT code and VASP agreed within 0.05 eV on a centre and 1 point on a share nine times in ten, but another choice of orbitals often changes a share by 10 to 60% of itself, and typically moves a centre by 0.1 eV, or by 0.3 for an early metal's d and 0.7 for a metal's p."}, "notes": ["Our DFT code projects the states on free atoms' orbitals, made orthogonal by Löwdin's method, and our own script averages over energy, so counts and shares are approximate.", "A shell's centre is the mean energy of the middle 80% of its filled states, over all its element's atoms, and its marks are the means around their 10% and 90% points. Its count includes its share of the bonds, so a formally empty shell has one too.", "Energies are from the Fermi level, and states are counted down to −12 eV, or −17 for Y 4d and C 2p. A shell may have gaps between its marks, so its centre is a mean and needn't be a level. Weight in a distant band can pull a mark far out, and the centre too.", "Densities of states are of both spins, and are converged to about 5%, except beside narrow peaks and in dips. Those at the Fermi level are averaged over about 0.1 eV, so beside a steep edge they take in its tail.", "The rest of the states lies in shells that aren't named, such as most elements' outer s, or in no orbital, as between the atoms. Most metals' empty p shells aren't projected on, so their neighbours' counts and shares take in part of that weight.", "The d shell of Y is wide enough to take in part of the neighbours' states, so its weight in the filled states and at the Fermi level can be too high.", "The remaining notes are on the crystal's structure and ground state.", "r²SCAN puts the magnetic metals Cr, Fe and Co too low in energy beside many of their compounds, so one that has been made can seem unstable, most of all where that element is among its competing phases.", "r²SCAN can give a metal moments that are too large, or that the real one lacks, and can choose the wrong order."], "values": {"filled_shells": {"Y 4d": {"electrons_per_atom": 1.9, "centre_eV": -3.91, "lower_mark_eV": -10.9, "upper_mark_eV": -0.8}, "Co 3d": {"electrons_per_atom": 7.7, "centre_eV": -2.47, "lower_mark_eV": -5.8, "upper_mark_eV": -0.9}, "C 2p": {"electrons_per_atom": 3.2, "centre_eV": -5.09, "lower_mark_eV": -10.1, "upper_mark_eV": -1.7}}, "states_at_the_fermi_level_per_eV_per_atom": 0.21, "mean_states_per_eV_per_atom_in_ranges_from_the_fermi_level": {"−1.5 to 0 eV": 0.36, "−0.3 to 0 eV": 0.17, "0 to 0.3 eV": 0.28, "0 to 1.5 eV": 0.35}, "shares_at_the_fermi_level_percent": {"Co 3d": 40, "Y 4d": 34, "C 2p": 22, "the rest": 5}, "states_at_the_fermi_level_per_eV_per_atom_of_its_element": {"Y 4d": 0.24, "Co 3d": 0.58, "C 2p": 0.078}}, "structure": {"cell": {"a": 7.432, "b": 9.656, "c": 5.033}, "sites": [["Y", "8j", 0.1606, 0.3556, 0], ["Co", "4a", 0, 0, 0.25], ["C", "8j", 0.161, 0.6269, 0], ["C", "8j", 0.1678, 0.0795, 0]], "relaxed_in": "r²SCAN", "starting_structure": "a calculated one, made by putting other elements into a structure from the Materials Project or the Crystallography Open Database and relaxing it with the learned potential PET-OMat"}, "ground_state": {"method": "r²SCAN", "program": "our DFT code", "energy_above_hull_meV_per_atom": 30, "magnetic_order": "ferromagnetic"}, "notes_on_the_results": {"notes": ["Within 1.5 eV of the Fermi level the density of states, per eV and atom and averaged over about 0.1 eV, is highest (0.73) at the lower end of that range. Within 1.5 eV of the Fermi level it is lowest (0.16) at −0.20 eV."]}, "run_times": {"this_property": ["Our DFT code, r²SCAN single point with density of states (14 atoms, 9×9×9 k-mesh, 16×16×16 k-mesh for the density of states, spin-polarised): 2.3 min on 16 vCPUs (AMD EPYC)."]}}